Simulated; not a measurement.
{"formula": "LaCuO2", "space_group": "P6_3/mmc", "property": "lattice thermal conductivity", "of": {"temperature_K": 600}, "method": {"name": "the phonons' Boltzmann equation with three-phonon, four-phonon and isotope scattering, and wave-like tunnelling between branches, on forces from r²SCAN", "program": "The DFT code, phono3py 4.13 and FourPhonon 1.3, with our own scripts for the force constants", "known_error": "In our test of r²SCAN near 300 K on 7 crystals with such strongly damped phonons, it was typically a factor of 1.4 from the measured value, and mostly too low."}, "notes": ["The crystal is taken as perfectly ordered, and any mixing of its elements on one kind of site, as in a solid solution, would usually lower the conductivity, and greatly if their masses differ widely.", "The conductivity is a mean over directions, for the perfect lattice as it is at 0 K, whether or not that survives to this temperature.", "The force constants were fitted to the forces in 78 randomly displaced supercells, with Born charges found by perturbation theory with r²SCAN.", "The strongest bonds set the cubic forces' share, which says little of a loosely held atom.", "The carriers' medians are weighted by the heat that each mode carries, and that of the free path needn't be the product of the other two. These medians follow whichever modes still carry the heat, so more scattering can raise them.", "Branches are counted from the lowest at each wavevector.", "The phonons' mesh has 1,445 wavevectors, and a listed mode's share of the heat is that of all its equivalent wavevectors together. The modes nearest Γ also stand for the longer waves that the mesh misses, so their shares, and those of the lowest frequencies, depend on the mesh. The four-phonon rates are sampled at random, so the lifetime and share of a mode that is scattered mostly that way can be far off.", "Tunnelling between branches is in the conductivity, and is left out of the shares of the heat and of the medians.", "The grains' walls are taken to scatter every phonon. The values by axis within one grain have the bulk crystal's tunnelling.", "Wavevectors q are in the reciprocal axes of the conventional cell.", "The remaining notes are on the crystal's structure and ground state.", "r²SCAN binds monovalent Cu in oxides too weakly against divalent Cu and the metal, by about 0.1 eV for each Cu atom in our test against measurement. So it makes Cu₂O unstable against CuO and Cu, though the real one is stable.", "r²SCAN puts Cu's and Ag's filled d levels too high, so such a compound's gap is typically 0.8 to 1.5 eV too narrow, and can close."], "caution": "Some of these results are doubtful; see the notes after them.", "structure": {"cell": {"a": 3.851, "c": 11.267}, "sites": [["La", "2a", 0, 0, 0], ["Cu", "2c", "1/3", "2/3", 0.25], ["O", "4f", "1/3", "2/3", 0.0907]], "relaxed_in": "r²SCAN", "starting_structure": "a calculated one from the Open Quantum Materials Database"}, "values": {"conductivity_W_per_m_K": 5.7, "conductivity_by_axis_W_per_m_K": {"a": 5.3, "b": 5.3, "c": 6.3}, "isotopically_pure_conductivity_W_per_m_K": 5.7, "conductivity_in_100_nm_grains_W_per_m_K": 3.5, "conductivity_by_axis_within_one_100_nm_grain_W_per_m_K": {"a": 3.4, "b": 3.4, "c": 3.9}, "frequency_below_which_heat_is_carried_in_100_nm_grains_cm-1": {"50%": 58, "90%": 145}, "percent_of_heat_by_the_lowest_three_branches_in_100_nm_grains": 57, "lattice_thermal_diffusivity_mm2_per_s": 2.6, "isochoric_heat_capacity_MJ_per_m3_K": 2.18, "heat_carriers": {"median_free_path_nm": 42, "median_speed_km_per_s": 2.8, "median_lifetime_ps": 15, "percent_of_heat_capacity_that_carries_half_the_heat": 0.82}, "frequency_below_which_heat_is_carried_cm-1": {"50%": 43, "90%": 120}, "percent_of_heat_by_frequency_cm-1": {"0 to 20": 14, "20 to 40": 32, "40 to 60": 23, "60 to 80": 15, "80 to 100": 4, "100 to 120": 2, "120 to 140": 3, "140 to 160": 2, "over 160": 5}, "percent_of_heat_by_branch": {"1": 25, "2": 26, "3": 12, "4": 13, "5": 11, "6": 1, "7 to 24": 11}, "modes_that_carry_the_most_heat": [{"branch": 1, "at": "q = (1/17, 0, 1/5)", "equivalent_wavevectors": 12, "frequency_cm-1": 19, "speed_km_per_s": 2.7, "lifetime_ps": 94, "percent_of_heat": 4.7}, {"branch": 5, "at": "q = (0, 0, 1/5)", "equivalent_wavevectors": 2, "frequency_cm-1": 36, "speed_km_per_s": 6.1, "lifetime_ps": 85, "percent_of_heat": 4.5}, {"branch": 2, "at": "q = (1/17, 0, 0)", "equivalent_wavevectors": 6, "frequency_cm-1": 17, "speed_km_per_s": 2.9, "lifetime_ps": 140, "percent_of_heat": 4.3}, {"branch": 2, "at": "q = (1/17, 0, 1/5)", "equivalent_wavevectors": 12, "frequency_cm-1": 25, "speed_km_per_s": 3.0, "lifetime_ps": 59, "percent_of_heat": 3.8}, {"branch": 2, "at": "q = (1/17, 1/17, 1/5)", "equivalent_wavevectors": 12, "frequency_cm-1": 31, "speed_km_per_s": 3.6, "lifetime_ps": 50, "percent_of_heat": 3.6}, {"branch": 4, "at": "q = (1/17, 0, 1/5)", "equivalent_wavevectors": 12, "frequency_cm-1": 42, "speed_km_per_s": 5.1, "lifetime_ps": 18, "percent_of_heat": 3.2}, {"branch": 3, "at": "q = (1/17, 0, 0)", "equivalent_wavevectors": 6, "frequency_cm-1": 31, "speed_km_per_s": 5.2, "lifetime_ps": 22, "percent_of_heat": 2.3}, {"branch": 1, "at": "q = (1/17, 0, 0)", "equivalent_wavevectors": 6, "frequency_cm-1": 8, "speed_km_per_s": 1.4, "lifetime_ps": 300, "percent_of_heat": 2.3}], "heat_capacity_weighted_anharmonic_linewidth_percent_of_frequency": 6.0, "cubic_forces_at_classical_thermal_displacements_percent_of_harmonic": 28, "four_phonon_percent_of_heat_carrying_phonons_scattering": 25, "tunnelling_percent_of_conductivity": 4}, "ground_state": {"method": "r²SCAN", "program": "dft", "energy_above_hull_meV_per_atom": 19, "magnetic_order": "none"}, "notes_on_the_results": {"notes": ["The conductivity would be 40% higher without four-phonon scattering, and 1% lower in the relaxation-time approximation.", "Our own correction for the longest sound waves, which phono3py's mesh samples poorly, gives 11% of the conductivity.", "Tunnelling isn't calculated again for the mean values without four-phonon scattering, with one isotope of each element and in grains, but is held at 0.20 W/(m K).", "By the fitted force constants, the lowest optical mode at Γ is 31 cm⁻¹, moving the atoms mostly perpendicular to c, with 82% of its kinetic energy on La and 18% on O; and the lowest mode of the waves that double the cell, at A, is 20 cm⁻¹, moving the atoms mostly perpendicular to c, with 68% of its kinetic energy on La, 16% on Cu and 15% on O. Under 40 cm⁻¹ the fit can be off by tens of cm⁻¹, and can hide a weak instability.", "At 600 K its phonons are strongly damped. Heat then also shifts their frequencies, which is left out, and can change the value by a third or more.", "A separate calculation of its harmonic spectrum, by frozen waves, found no imaginary mode at its own wavevectors."]}, "run_times": {"this_property": ["Drawing of randomly displaced supercells: 1 s on 4 vCPUs (AMD EPYC).", "r²SCAN single point, 80 runs: from 9 s (24 atoms, 4 k-points) to 37 s (40 atoms, 8 k-points) on 4 vCPUs (AMD EPYC), summing to 26 min.", "r²SCAN single point, 2 runs (40 atoms, 10 k-points): 11 to 21 s each on 16 vCPUs (AMD EPYC).", "r²SCAN DFPT permittivity and Born charges with their ground state (8 atoms, 147 k-points, further k-points of its own for the field's response): 29 s on 4 vCPUs (AMD EPYC).", "phono3py and FourPhonon, phonon Boltzmann transport with three-phonon scattering and randomly sampled four-phonon processes, after a fit of force constants to given forces (8 atoms, 1,445 three-phonon q-points): 2.6 min on 16 vCPUs (Intel Xeon).", "Together these used 2.6 vCPU-hours."]}}